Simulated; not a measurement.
{"formula": "Zn3AsBr3", "space_group": "Pm", "property": "Bader charges", "method": {"name": "r²SCAN+rVV10, with Bader's analysis of the density", "program": "our DFT code", "known_error": "In our tests on over 100 crystals, our DFT code's and VASP's mean charges of an element differed by 0.01 e in the median, and by about 0.3 e at most, in perchlorates, where our DFT code's match a calculation with all the electrons."}, "notes": ["Sites are numbered by element in the order of the structure's list, and are given only where an element's atoms differ by 0.05 e or more.", "A Bader charge is not an oxidation state: in a salt it's usually smaller, and in an alloy it also counts how the atoms share the space.", "Our own script averages the atoms' charges, and gives any maximum of the density on a bond between two like atoms of a non-metal or metalloid to those atoms.", "The remaining notes are on the crystal's structure and ground state.", "The gap in r²SCAN+rVV10 is typically 20 to 30% too narrow, by our tests."], "structure": {"cell": {"a": 6.62, "b": 4.078, "c": 6.912, "beta": 89.69}, "sites": [["Zn", "1a", 0, 0, 0], ["Zn", "1a", 0.495, 0, 0.7299], ["Zn", "1b", 0.0364, 0.5, 0.5564], ["As", "1a", 0.1425, 0, 0.6887], ["Br", "1a", 0.637, 0, 0.0534], ["Br", "1b", 0.1207, 0.5, 0.1933], ["Br", "1b", 0.6453, 0.5, 0.5515]], "relaxed_in": "r²SCAN+rVV10", "starting_structure": "a calculated one, made by putting other elements into a structure from the Materials Project or the Crystallography Open Database and relaxing it with the learned potential PET-OMat"}, "values": {"mean_charges_e": {"Zn": 0.8, "As": -0.76, "Br": -0.55}, "charges_of_unlike_sites_e": {"Zn1": 0.83, "Zn2": 0.86, "Zn3": 0.72}, "mean_basin_volumes_Å3": {"Zn": 15.5, "As": 30.0, "Br": 36.6}}, "ground_state": {"method": "r²SCAN+rVV10", "program": "our DFT code", "energy_above_hull_meV_per_atom": 0, "magnetic_order": "none"}, "run_times": {"this_property": ["Our DFT code, r²SCAN+rVV10 single point with Bader charges (7 atoms, 192 k-points): 62 s on 4 vCPUs (Intel Xeon)."]}}